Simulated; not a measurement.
{"formula": "Sc4In2O", "space_group": "I4/mmm", "property": "relaxed structure and formation energy", "method": {"name": "r²SCAN", "program": "dft", "known_error": "On alloys and other crystals with few anions or none in our tests, it missed measured formation enthalpies by 0.05 eV per atom and volumes by 1.5% on average. Its competing phases and elements may have used one too. Put on one zero, their energies agreed within 0.13 meV per atom in nine of ten, but about one magnetic run in fifty ended in another state."}, "notes": ["A learned potential took the relaxation's first steps, and DFT finished it. No distortion of lower symmetry was looked for, except any that an order of spins or orbitals brings, so the crystal may be unstable against one.", "The hull is built from a list of measured and predicted phases of these elements, in the same method. Most of those were relaxed by a learned potential and then loosely by DFT, which in a few left the potential's cell as it was.", "In our tests the cohesive energies of 22 transition metals missed by 0.4 eV per atom on average, and a compound carries its elements' errors in proportion.", "The states at the Fermi level are averaged over about 0.1 eV.", "A label such as Sc1 counts that element's sites, in the structure's order.", "The formation energy is relative to hcp Sc (ferromagnetic in r²SCAN, unlike the real metal; the moments lower it by about 40 meV per atom), tetragonal In and O₂ molecules.", "Our list of phases has no other structure of this formula, so none was compared."], "caution": "Some of these results are doubtful; see the notes after them.", "values": {"formation_energy_eV_per_atom": -1.256, "energy_above_hull_meV_per_atom": 54, "cohesive_energy_eV_per_atom": 4.65, "band_gap_eV": 0.0, "states_at_fermi_level_per_eV_per_atom": 0.19, "unenhanced_sommerfeld_coefficient_mJ_per_K2_per_mol_of_atoms": 0.45, "density_g_per_cm3": 4.93, "volume_Å3_per_atom": 20.46, "magnetic_order": "none", "dimensions_of_bonding": 3, "is_polar": false, "nearest_neighbours_Å": {"Sc–O": 2.16, "Sc–In": 3.02}, "neighbours": {"Sc1": "2 O at 2.16 Å (180° apart), 4 In at 3.06 Å and 8 Sc (4 at 3.06 and 4 at 3.28 Å)", "Sc2": "1 O at 2.46 Å, 5 In (1 at 3.02 and 4 at 3.08 Å) and 4 Sc at 3.28 Å", "In": "9 Sc (1 at 3.02, 4 at 3.06 and 4 at 3.08 Å)", "O": "6 Sc (4 at 2.16 and 2 at 2.46 Å) [OSc₆ octahedron, uneven bonds]"}, "lowest_mixture_of_other_formulas": [{"formula": "Sc3InO", "space_group": "Pm-3m", "share_of_atoms": 0.714, "formation_energy_eV_per_atom": -1.612, "structure_is_from": "OQMD"}, {"formula": "ScIn", "space_group": "P4/mmm", "share_of_atoms": 0.286, "formation_energy_eV_per_atom": -0.556, "structure_is_from": "the Materials Project"}], "energy_above_that_mixture_meV_per_atom": 54}, "structure": {"cell": {"a": 4.329, "c": 15.281}, "sites": [["Sc", "4c", 0, 0.5, 0], ["Sc", "4e", 0, 0, 0.1609], ["In", "4e", 0, 0, 0.3588], ["O", "2a", 0, 0, 0]], "relaxed_in": "r²SCAN", "before_relaxation": {"source": "a calculated one from the Alexandria database", "space_group": "I4/mmm", "cell": {"a": 4.355, "c": 15.327}, "sites": [["Sc", "4c", 0, 0.5, 0], ["Sc", "4e", 0, 0, 0.1602], ["In", "4e", 0, 0, 0.3582], ["O", "2a", 0, 0, 0]]}}, "notes_on_the_results": {"notes": ["No lower state came from starting with parallel spins.", "It has no gap, as the valence and conduction bands overlap, by at least 0.21 eV.", "Its bands, in r²SCAN, touch or overlap only slightly, and that functional can close a real gap."]}, "run_times": {"relaxation_and_ground_state": ["The learned potential PET-MAD, first guess at the structure, which DFT may not use (7 atoms): 16 s on 4 vCPUs (AMD EPYC).", "r²SCAN single point, 5 runs (7 atoms): from 5 s (243 k-points, light settings) to 48 s (800 k-points) on 4 vCPUs (Intel Xeon), summing to 94 s.", "r²SCAN relaxation (7 atoms, 288 k-points, 6 steps): 12 s on 4 vCPUs (Intel Xeon Platinum 8488C).", "r²SCAN single point with band energies, 4 runs (7 atoms, 400 k-points): from 8 s (bands at 25 k-points) to 22 s (bands at 547 k-points) on 4 vCPUs (Intel Xeon), summing to 61 s.", "Together these used 12 vCPU-minutes."]}}